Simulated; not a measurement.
{"title": "Selective deposition: Ru(tmm)(CO)₃ [tricarbonyl(trimethylenemethane)ruthenium] on a layer of the inhibitor SiMe₂(NMe₂)₂ [bis(dimethylamino)dimethylsilane] on hydroxylated monoclinic ZrO₂(-111), with 4.5 bridging OH per nm²", "layer": {"each_molecule_binds_by": "SiMe₂(NMe₂)₂ + H* → SiC₄H₁₂N* + C₂H₇N", "molecules_in_the_full_cell": 3, "molecules_per_nm2": 2.3, "note": "The layer is taken as given here, whether or not it would form and last at a process's temperature."}, "notation": "A star marks what is bound to the surface, and an inhibitor's group is written as its formula in square brackets.", "series": [{"series": "Selective deposition: Ru(tmm)(CO)₃ [tricarbonyl(trimethylenemethane)ruthenium] on a layer of SiMe₂(NMe₂)₂ [bis(dimethylamino)dimethylsilane] on each surface", "what_changes": "the surface"}, {"series": "Selective deposition: each precursor on a layer of SiMe₂(NMe₂)₂ [bis(dimethylamino)dimethylsilane] on hydroxylated monoclinic ZrO₂(-111), with 4.5 bridging OH per nm²", "what_changes": "the precursor"}, {"series": "Selective deposition: Ru(tmm)(CO)₃ [tricarbonyl(trimethylenemethane)ruthenium] on a layer of each inhibitor on hydroxylated monoclinic ZrO₂(-111), with 4.5 bridging OH per nm²", "what_changes": "the inhibitor"}], "method": {"slab": "The slab was cut from the bulk crystal, with 3 trilayers, of which the lowest is held. Water was split on it, at places that were sought with the learned potential PET-MAD and ranked in r²SCAN+rVV10. Its back has the same ending, which is held too. Learned potentials proposed the layer's packing. For this record DFT relaxed all but the 45 held atoms of the slab's 177 (Zr₃₆Si₃C₁₂H₄₅N₃O₇₈), in a periodic cell of 11.97 by 12.18 Å at 114° (1.33 nm²) that is 32.5 Å high. Those atoms and that height are the full layer's.", "dft": "Plane-wave PAW DFT, with a cutoff of 540 eV (around which the plane waves fade out), the Γ point alone, Gaussian smearing of 0.01 eV and a dipole correction. Each gas is one molecule in a box, at the same cutoff. Structures were converged on r²SCAN+rVV10's own forces, to 0.05 eV/Å, or at worst 0.1, unless a doubt says otherwise, by our optimiser, in which a learned potential only chooses the next point. Each energy is then a single point with a search for lower electronic states, magnetic ones included. The values in HSE06-D3(BJ), optB88-vdW, rev-vdW-DF2 and ωB97M-V are such single points on r²SCAN+rVV10's structures, and not those methods' own minima or saddles.", "search": "The structures were proposed by the potential PET-MAD (PET-MAD-S 1.6, learned from r²SCAN without spin), with D3(BJ) added. For binding, the whole precursor was dropped on the layer from up to 30 starts, and the lowest were briefly annealed with the layer. A reaction's own start counts as bound too, unless the potential's way in to it has a hump that would hinder it. A lower start behind such a hump is noted, or listed as a reaction if it binds by over 1.8 eV. Each search's energies count from the lowest, in DFT, of a few forms of the layer alone, among them any lower one that it had itself made. These reactions were searched, unless a note says otherwise: the sort that is fastest on the clean face and up to two others, at the roomiest places that the layer leaves, and the likeliest of a few sorts of attack on the inhibitor. For each, the precursor was lowered into the layer from up to 30 starts, held with its bonds half made, and annealed. The lowest structures were climbed to saddles, or scanned along those bonds. Where the top was low, the precursor was also drawn back out by stages, to look for a higher point on its way in. DFT then converged the best path's top and its products, but didn't follow the path between them. A saddle has a negative curvature in DFT along the reacting bonds, and may have soft unstable motions besides. Where none was reached, the top is a structure that springs held, without the springs' energy, which can lie above or below the true saddle. Where the way in has a top too, the values are for the one whose free energy at 500 K is estimated to be higher, and each rate takes whichever is higher by its own method and temperature. One search or more was repeated with springs that keep the face's reacting atoms or the attacked inhibitor in place, as its first path had strayed. That can also bar a real path, such as one that pulls an atom out of the face. A second learned potential also annealed some of the best structures, and its structure is used where DFT found that clearly lower. A lower pose or path, or another reaction altogether, may exist.", "states": "All of these are r²SCAN+rVV10's, unless a key names another method. An atom's number is its place in the cell, and a bonded neighbour is any atom within about 1.3 times the sum of the covalent radii, which at a saddle can be a mere contact. Energies count from the surface before the step, with any arriving gas far away. A slab's gap and edges are those of the whole thin slab at its k-points, surface states and underside included, so they aren't the material's own. The dipole is the whole cell's, and is positive where its positive end is on top. The room above a site is the mean distance to the inhibitors' nearest heavy atom from points 1.5, 3 and 4.5 Å above it, each counted up to 6 Å. Positions are those of the precursor and the atoms that hold it, with the vacuum along +z.", "rates": "Rates are by transition-state theory, from each named method's energies on r²SCAN+rVV10's structures, with a value for each temperature. The spread is the range of the methods' logarithms. rev-vdW-DF2 and optB88-vdW are close kin, so their agreement shows little. Gases are ideal, with their translation, rigid rotation, symmetry number and spin. Calculated vibrations are r²SCAN+rVV10's harmonic ones, of the whole molecule and of the surface's light atoms that it engages. A small imaginary one counts as real, and any under 50 cm⁻¹ is raised to that. Estimated vibrations come from a rule of ours, which turns a gas's rigid motions into soft vibrations and is fitted to calculated ones, so their prefactors are only typical ones. On 919 calculated states, most of them outside that fit, it misses the free energy's thermal part by 12% on average (about 13-fold in a rate at 280 °C), and by far more with bulky ligands, so it's shifted to match a like calculated state where there is one. For a bulky precursor that is bonded or reacting on an insulator's layer, that shift instead comes from fits of ours to how tightly its structure is held, made on about 4,000 calculated states. With each face left out in turn, they miss those states' thermal part by 5% on average (about threefold in a rate at 250 °C). They're less sure in the most crowded states, and at a top that is no saddle. Every site is taken to cover 0.2 nm², to match the calculated one, to ignore its neighbours and to trap each molecule that strikes it while it's empty. Desorption follows from that by detailed balance. “At once” marks a constant over kT/h, about 10¹³ s⁻¹, where this theory fails and no spread is given. A reaction's rate is how fast an unreacted site is converted for good, if that were its only reaction. A product can fall back until its by-product leaves, or until a further step uses it up, which is assumed to take a second. Only the time that a site spends unreacted is counted, so a rate can exceed that step's. The rate includes the wait for a molecule, so it can't exceed the collisions, and methods that all reach that limit may still differ on the barrier. Tunnelling, other conformers and a weakly bound molecule's free gliding are left out, so the spread isn't the whole error. These are single steps on an ideal face, and not rates of growth."}, "known_errors": ["This method's transition states missed our check against measurements: r²SCAN+rVV10 put 18 of 19, mostly of small molecules on silicon and metals, lower against the gas than experiments do, and was off by 0.38 eV on average (76% of their mean size, or 3.7 decades in a rate at 250 °C), and rev-vdW-DF2 by 0.30 eV (59%). A second check judged r²SCAN+rVV10's mean errors by pass marks that we fixed beforehand. Its measurements are mostly of small molecules, and its desorptions mostly of weakly bound ones, near 200 K. The 55 free-energy barriers to desorption from metals were 22% off, mostly too high, which passes, but is no better than guessing one value for all (rev-vdW-DF2 was 30% off, mostly too low, and misses). Without Au and Ag r²SCAN+rVV10's error is 32%, which would miss. The 31 on bare oxides and graphite were 18% off, which passes (rev-vdW-DF2 was 29% off, and misses). The 20 prefactors of desorption were 1.5 decades off, mostly too high, which only just passes, but is no better than guessing one value for all. The 16 free-energy barriers to a first reaction on metals were 26% off, mostly too low, which misses (rev-vdW-DF2 was 26% off, mostly too low, and misses). The 14 free-energy barriers to a layer's decomposition on metals were 51% off, mostly too high, which misses, and is no better than guessing one value for all (rev-vdW-DF2 was 50% off, and misses). The worst was four times too high, in a perfect layer that left its fragments no free site, and 3 more layers gave no value. The 10 chances that a precursor reacts at a collision were 4.2 decades off, too high in 8, which misses, and is no better than guessing one value for all (rev-vdW-DF2 was 4.0 decades off, too high in 8, and misses). About half of those references are our estimates from the dose that saturates a face, whereas the calculation is for its best site. The 12 chances that H₂ or CH₄ reacts at a collision with a metal were 1.6 decades off, too high in 12, which passes (rev-vdW-DF2 was 1.0 decades off, too high in 10, and passes). The 43 full layers' densities were 27% off, which misses. On metals the outcome was right for 42 of 43 molecules that react on heating, and 18 of 27 that leave whole, which misses. Another 5 of its slowest cases hadn't ended. No rate was checked for a precursor of Mo, Ru or Hf, on a native oxide, or for any precursor on a layer.", "The layer is one packing in a small periodic cell, on an ideal slab, and a missing molecule repeats in every cell. A real layer has a range of gaps, and boundaries and dirt, and can spread aside to make room. A co-reactant can also change it, as by hydrolysing a silane's remaining ligands. So these numbers don't say whether a real film grows. No barrier in a layer has been checked against a measurement.", "Forty cases on layers were searched again, from another seed and with twice the effort. In r²SCAN+rVV10, 76 bound states moved by 0.06 eV on average (5% of the binding), and three were lower by 0.2 to 0.9 eV. 126 reactions' tops moved by 0.15 eV (13% of their mean distance from the gas's level): 12 were lower by 0.2 to 1.3 eV, and 14 higher by 0.2 to 1.0. So the fastest rate at 250 °C moved over a hundredfold on 17 of 75 faces. Both searches share their potentials and their rules for sites, and can miss the same path.", "Outside the rates, energies are electronic ones, extrapolated to no smearing, with no zero-point, thermal or entropy terms and no spin–orbit coupling. They hold for this slab and coverage, and the slab's size wasn't varied for this case.", "These are calculated steps on ideal slabs, and no forecast of whether or where a film grows, even where the methods agree. A rule that we built on such steps called 22 of 50 published cases of selective deposition rightly (44%), where always saying “no selectivity” gets 25."], "on_the_full_layer": {"the_layer_alone": {"room_above_the_roomiest_site_Å": 3.0, "gap_eV": {"r²SCAN+rVV10": 4.27, "HSE06-D3(BJ)": 5.35}, "band_edges_from_the_vacuum_eV": {"r²SCAN+rVV10": {"highest_filled": -5.84, "lowest_empty": -1.57}, "HSE06-D3(BJ)": {"highest_filled": -6.53, "lowest_empty": -1.18}}, "dipole_e_Å": 0.35}, "binding": {"value": {"quantity": "adsorption energy of the whole precursor, which is negative where it binds", "eV": {"r²SCAN+rVV10": -0.39, "HSE06-D3(BJ)": -0.42, "optB88-vdW": -0.5, "rev-vdW-DF2": -0.32, "ωB97M-V": -0.43}, "agreement": "The slab's 5 methods with dispersion agree on the sign, and span 0.18 eV, or 46% of r²SCAN+rVV10's value."}, "held_by": "no bond or hydrogen bond, going by distances", "shortest_distances_Å": {"its O to an inhibitor's H": 2.5}, "height_of_its_Ru_above_the_undisturbed_layer's_highest_heavy_atom_Å": 3.1, "bader_charge_of_the_bound_molecule_e": -0.02, "notes_on_the_results": {"doubts": ["The search met a form of the layer that lies 0.27 eV below the one that it was given, and its energies count from that."]}}, "reactions": [{"sort": "addition of the face's O–H to its tmm ligand and its Ru", "equation": "O–H* + Ru(tmm)(CO)₃ → O–Ru(CO)₃(tmm·H)*"}, {"sort": "loss of its CO to the gas", "equation": "Ru(tmm)(CO)₃ → Ru(tmm)(CO)₂* + CO"}], "not_searched": ["No attack on the inhibitor was searched, since none of the usual sorts suits it and this precursor.", "The clean face's reaction Ru(tmm)(CO)₃ → RuC₇H₆O₃*, with new covalent bonds wasn't searched here."], "rates": {"celsius": [150, 250, 350], "gas_pressure_Pa": 10, "log10_collisions_with_a_site_per_second": [4.2, 4.2, 4.1], "the_whole_molecule": {"vibrations": "estimated", "entropy_of_adsorption_J_per_mol_K_at_250_C_and_1_bar": -184, "desorption": {"log10_rate_constant_per_second": {"r²SCAN+rVV10": ["at once", "at once", "at once"], "rev-vdW-DF2": ["at once", "at once", "at once"], "optB88-vdW": ["at once", "at once", "at once"], "HSE06-D3(BJ)": ["at once", "at once", "at once"], "ωB97M-V": ["at once", "at once", "at once"]}}, "log10_share_of_sites_taken_if_it_did_not_react": {"r²SCAN+rVV10": [-10.0, -10.7, -11.2], "rev-vdW-DF2": [-10.8, -11.4, -11.7], "optB88-vdW": [-8.7, -9.7, -10.3], "HSE06-D3(BJ)": [-9.6, -10.4, -10.9], "ωB97M-V": [-9.6, -10.4, -10.9], "spread": [2.1, 1.7, 1.4]}}, "reactions": [{"equation": "O–H* + Ru(tmm)(CO)₃ → O–Ru(CO)₃(tmm·H)*"}, {"equation": "Ru(tmm)(CO)₃ → Ru(tmm)(CO)₂* + CO"}]}}, "on_the_layer_with_one_molecule_missing": {"the_layer_alone": {"room_above_the_roomiest_site_Å": 4.9, "gap_eV": {"r²SCAN+rVV10": 4.21, "HSE06-D3(BJ)": 5.28}, "band_edges_from_the_vacuum_eV": {"r²SCAN+rVV10": {"highest_filled": -5.99, "lowest_empty": -1.78}, "HSE06-D3(BJ)": {"highest_filled": -6.67, "lowest_empty": -1.39}}, "dipole_e_Å": 0.21}, "binding": {"value": {"quantity": "adsorption energy of the whole precursor, which is negative where it binds", "eV": {"r²SCAN+rVV10": -1.01, "HSE06-D3(BJ)": -1.05, "optB88-vdW": -1.12, "rev-vdW-DF2": -0.79, "ωB97M-V": -1.08}, "agreement": "The slab's 5 methods with dispersion agree on the sign, and span 0.33 eV, or 33% of r²SCAN+rVV10's value."}, "held_by": "bonding of its O to the face's Zr", "shortest_distances_Å": {"its O to the face's Zr": 2.64}, "height_of_its_Ru_above_the_undisturbed_layer's_highest_heavy_atom_Å": 0.1, "bader_charge_of_the_bound_molecule_e": -0.01}, "reactions": [{"sort": "addition of the face's O–H to its tmm ligand and its Ru", "equation": "O–H* + Ru(tmm)(CO)₃ → O–Ru(CO)₃(tmm·H)*"}, {"sort": "loss of its CO to the gas", "equation": "Ru(tmm)(CO)₃ → Ru(tmm)(CO)₂* + CO", "outcome": "DFT converged a saddle. On the way in between the inhibitors, the potential found no hump that lay above both its own top of the reaction and a level 1.1 eV under the gas.", "doubts": ["Some of these results are doubtful; see the notes after them."], "values": [{"quantity": "energy of the saddle, from the layer and the gas apart", "eV": {"r²SCAN+rVV10": 0.58, "HSE06-D3(BJ)": 0.57, "optB88-vdW": 0.35, "rev-vdW-DF2": 0.78, "ωB97M-V": 0.44}, "agreement": "The slab's 5 methods with dispersion agree on the sign, and span 0.43 eV, or 74% of r²SCAN+rVV10's value."}, {"quantity": "barrier, from the bound precursor to the saddle", "eV": {"r²SCAN+rVV10": 1.59, "HSE06-D3(BJ)": 1.61, "optB88-vdW": 1.47, "rev-vdW-DF2": 1.57, "ωB97M-V": 1.52}, "agreement": "The slab's 5 methods with dispersion span 0.14 eV, or 9% of r²SCAN+rVV10's value."}, {"quantity": "that top less the same reaction's on the clean face, each from its own reactants apart, in its own cell and at its own best site, which needn't be the same one", "eV": {"r²SCAN+rVV10": -0.12, "HSE06-D3(BJ)": -0.15, "optB88-vdW": -0.28, "rev-vdW-DF2": -0.14, "ωB97M-V": -0.25}, "agreement": "The slab's 5 methods with dispersion agree on the sign, and span 0.16 eV, or 133% of r²SCAN+rVV10's value."}, {"quantity": "reaction energy with all the products on the surface, from the layer and the gas apart", "eV": {"r²SCAN+rVV10": 0.03, "HSE06-D3(BJ)": -0.03, "optB88-vdW": -0.11, "rev-vdW-DF2": 0.3, "ωB97M-V": -0.24}, "agreement": "The slab's 5 methods with dispersion disagree on the sign, and span 0.54 eV."}, {"quantity": "reaction energy with its last product in the gas, from the layer and the gas apart", "eV": {"r²SCAN+rVV10": 0.17, "HSE06-D3(BJ)": 0.13, "optB88-vdW": 0.08, "rev-vdW-DF2": 0.42, "ωB97M-V": -0.1}, "agreement": "The slab's 5 methods with dispersion disagree on the sign, and span 0.52 eV, or 306% of r²SCAN+rVV10's value."}], "states": [{"state": "the reaction's top", "energy_eV": 0.58, "lengths_Å": {"Ru161–O118": 2.64, "Ru161–C176": 2.56}, "height_of_its_Ru_above_the_undisturbed_layer's_highest_heavy_atom_Å": -0.7, "bonded_neighbours_Å": {"O118": "H124 0.96, Zr98 2.09", "Ru161": "C174 1.85, C172 1.88, C163 2.08, C162 2.14, C165 2.27, C164 2.31", "C176": "O177 1.14"}, "bader_charges_e": {"O118": -1.22, "Ru161": 0.93, "C176": 1.11}, "gap_eV": {"r²SCAN+rVV10": 2.86, "HSE06-D3(BJ)": 3.73}, "dipole_e_Å": 0.25}, {"state": "the products on the surface", "energy_eV": 0.03, "lengths_Å": {"Ru161–O118": 2.21, "Ru161–C176": 4.23}, "height_of_its_Ru_above_the_undisturbed_layer's_highest_heavy_atom_Å": -0.9, "bonded_neighbours_Å": {"O118": "H124 0.96, Zr98 2.19, Ru161 2.21", "Ru161": "C172 1.85, C174 1.85, C163 2.08, C162 2.18, C164 2.26, C165 2.27, O118 2.21", "C176": "O177 1.13"}, "bader_charges_e": {"O118": -1.21, "Ru161": 0.99, "C176": 1.21}, "gap_eV": {"r²SCAN+rVV10": 3.66, "HSE06-D3(BJ)": 4.62}, "dipole_e_Å": 0.16}, {"state": "the surface without what leaves", "energy_eV": 0.17, "lengths_Å": {"Ru161–O118": 2.21}, "height_of_its_Ru_above_the_undisturbed_layer's_highest_heavy_atom_Å": -0.9, "bonded_neighbours_Å": {"O118": "H124 0.96, Zr98 2.19, Ru161 2.21", "Ru161": "C172 1.85, C174 1.85, C163 2.08, C162 2.18, C164 2.26, C165 2.27, O118 2.21"}, "bader_charges_e": {"O118": -1.21, "Ru161": 0.99}, "gap_eV": {"r²SCAN+rVV10": 3.71, "HSE06-D3(BJ)": 4.64}, "dipole_e_Å": 0.16}], "positions_Å": {"the reaction's top": "Zr98 -3.59 9.43 14.39; Zr102 -1.08 6.99 14.43; O118 -3.67 9.18 16.46; H124 -4.50 9.47 16.84; Ru161 -2.00 9.45 18.50; C162 -1.35 8.64 20.37; C163 -2.77 8.91 20.35; C164 -3.08 10.30 20.34; C165 -3.50 8.06 19.48; H166 -1.02 7.61 20.31; H167 -0.70 9.30 20.94; H168 -4.11 10.60 20.16; H169 -2.48 10.99 20.92; H170 -4.53 8.32 19.25; H171 -3.24 7.02 19.41; C172 -0.54 10.64 18.41; O173 0.39 11.30 18.52; C174 -1.23 8.12 17.46; O175 -0.76 7.18 16.95; C176 -3.06 11.69 17.87; O177 -2.94 12.76 18.24"}, "notes_on_the_results": {"doubts": ["Its saddle wasn't followed down to the reactants and the products."]}}], "not_searched": ["No attack on the inhibitor was searched, since none of the usual sorts suits it and this precursor.", "The clean face's reaction Ru(tmm)(CO)₃ → RuC₇H₆O₃*, with new covalent bonds wasn't searched here."], "rates": {"celsius": [150, 250, 350], "gas_pressure_Pa": 10, "log10_collisions_with_a_site_per_second": [4.2, 4.2, 4.1], "the_whole_molecule": {"vibrations": "estimated", "entropy_of_adsorption_J_per_mol_K_at_250_C_and_1_bar": -175, "desorption": {"log10_prefactor_per_second_at_250_C": 17.1, "arrhenius_activation_energy_eV_at_250_C": {"r²SCAN+rVV10": 0.91, "rev-vdW-DF2": 0.69, "optB88-vdW": 1.01, "HSE06-D3(BJ)": 0.94, "ωB97M-V": 0.98}, "log10_rate_constant_per_second": {"r²SCAN+rVV10": [6.2, 8.3, 9.7], "rev-vdW-DF2": [8.9, 10.5, 11.5], "optB88-vdW": [5.0, 7.3, 8.9], "HSE06-D3(BJ)": [5.8, 8.0, 9.5], "ωB97M-V": [5.4, 7.7, 9.2], "spread": [3.9, 3.2, 2.6]}}, "log10_share_of_sites_taken_if_it_did_not_react": {"r²SCAN+rVV10": [-2.0, -4.1, -5.6], "rev-vdW-DF2": [-4.7, -6.3, -7.4], "optB88-vdW": [-0.8, -3.2, -4.7], "HSE06-D3(BJ)": [-1.6, -3.8, -5.3], "ωB97M-V": [-1.2, -3.5, -5.0], "spread": [3.9, 3.1, 2.7]}}, "reactions": [{"equation": "O–H* + Ru(tmm)(CO)₃ → O–Ru(CO)₃(tmm·H)*"}, {"equation": "Ru(tmm)(CO)₃ → Ru(tmm)(CO)₂* + CO", "vibrations": "calculated and estimated", "over_its_transition_state_from_the_bound_molecule": {"log10_prefactor_per_second_at_250_C": 12.9, "arrhenius_activation_energy_eV_at_250_C": {"r²SCAN+rVV10": 1.57, "rev-vdW-DF2": 1.55, "optB88-vdW": 1.45, "HSE06-D3(BJ)": 1.59, "ωB97M-V": 1.5}, "log10_rate_constant_per_second": {"r²SCAN+rVV10": [-5.7, -2.2, 0.3], "rev-vdW-DF2": [-5.5, -2.0, 0.4], "optB88-vdW": [-4.3, -1.0, 1.2], "HSE06-D3(BJ)": [-6.0, -2.4, 0.1], "ωB97M-V": [-4.9, -1.5, 0.8], "spread": [1.7, 1.4, 1.1]}}, "log10_reverse_rate_constant_per_second": {"r²SCAN+rVV10": [6.5, 7.7, 8.5], "rev-vdW-DF2": [7.2, 8.3, 9.0], "optB88-vdW": [7.4, 8.4, 9.1], "HSE06-D3(BJ)": [5.8, 7.1, 8.0], "ωB97M-V": [4.9, 6.4, 7.4], "spread": [2.5, 2.0, 1.7]}, "desorption_of_its_by_product": "at once", "log10_chance_that_a_colliding_molecule_reacts_before_it_leaves": {"r²SCAN+rVV10": [-11.9, -10.5, -9.4], "rev-vdW-DF2": [-14.4, -12.5, -11.1], "optB88-vdW": [-9.3, -8.3, -7.7], "HSE06-D3(BJ)": [-11.8, -10.4, -9.4], "ωB97M-V": [-10.3, -9.1, -8.3], "spread": [5.1, 4.2, 3.4]}, "log10_rate_per_site_per_second_if_it_were_the_only_reaction": {"r²SCAN+rVV10": [-7.7, -6.3, -5.3], "rev-vdW-DF2": [-10.2, -8.3, -7.0], "optB88-vdW": [-5.2, -4.2, -3.5], "HSE06-D3(BJ)": [-7.6, -6.2, -5.2], "ωB97M-V": [-6.1, -5.0, -4.2], "spread": [5.0, 4.1, 3.5]}}]}}, "notes_on_the_results": {"doubts": ["Every OH bridges two Zr, whereas half of those on the like face of HfO₂ are terminal, so the two differ in their sites as well as their cation."]}, "run_times": ["annealing of the layer with the learned potential PET-MAD and D3(BJ), 2 runs (160 to 177 atoms): 319 to 633 s each on 16 vCPUs (Intel Xeon).", "search for the precursor's poses on the layer with the learned potential PET-MAD and D3(BJ), 2 runs (177 to 194 atoms): 821 to 937 s each on 16 vCPUs (AMD EPYC, Intel Xeon).", "search for the precursor's reaction in the layer with the learned potential PET-MAD and D3(BJ), 6 runs (177 to 194 atoms): 1,859 to 3,543 s each on 16 vCPUs (AMD EPYC, Intel Xeon).", "r²SCAN+rVV10 relaxation of a molecule in the DFT code, with the learned potential PET-MAD choosing the steps, 2 runs (2 to 17 atoms): 14 to 42 s each on 8 vCPUs (AMD EPYC).", "r²SCAN+rVV10 single point of a molecule in the DFT code, with a search for lower electronic states, 2 runs (2 to 17 atoms): 18 to 45 s each on 8 vCPUs (AMD EPYC).", "r²SCAN+rVV10 relaxation, with the learned potential PET-MAD choosing the steps, 15 runs (160 to 194 atoms): 30 to 163 s each on 16 vCPUs (AMD EPYC, Intel Xeon).", "anneals by molecular dynamics, and relaxations with a learned potential, and not DFT, 5 runs (177 to 194 atoms): 48 to 127 s each on one shared H100.", "r²SCAN+rVV10 single point, with a search for lower electronic states, 11 runs (160 to 194 atoms): 175 to 342 s each on 16 vCPUs (AMD EPYC, Intel Xeon).", "r²SCAN+rVV10 held relaxation, with the learned potential PET-MAD choosing the steps, 2 runs (194 atoms): 123 to 182 s each on 16 vCPUs (AMD EPYC, Intel Xeon).", "rev-vdW-DF2 single point, with a search for lower electronic states, 2 runs (160 to 177 atoms): 63 to 75 s each on 16 vCPUs (AMD EPYC).", "optB88-vdW single point, with a search for lower electronic states, 2 runs (160 to 177 atoms): 80 to 226 s each on 16 vCPUs (AMD EPYC, Intel Xeon).", "HSE06-D3(BJ) single point, with a search for lower electronic states (177 atoms): 22 s on one H100.", "ωB97M-V single point, with a search for lower electronic states (177 atoms): 64 s on one H100.", "rev-vdW-DF2 single point of a molecule in the DFT code, with a search for lower electronic states, 2 runs (2 to 17 atoms): 12 to 36 s each on 8 vCPUs (AMD EPYC).", "optB88-vdW single point of a molecule in the DFT code, with a search for lower electronic states, 2 runs (2 to 17 atoms): 10 to 38 s each on 8 vCPUs (AMD EPYC).", "HSE06-D3(BJ) single point of a molecule in the DFT code, with a search for lower electronic states (17 atoms): 16 s on one H200.", "ωB97M-V single point of a molecule in the DFT code, with a search for lower electronic states (17 atoms): 24 s on one H200.", "rev-vdW-DF2 single points on 3 structures in the DFT code, with a search for lower electronic states (194 atoms): 627 s on 16 vCPUs (Intel Xeon).", "optB88-vdW single points on 3 structures in the DFT code, with a search for lower electronic states (194 atoms): 548 s on 16 vCPUs (Intel Xeon).", "HSE06-D3(BJ) single points on 3 structures in the DFT code, with a search for lower electronic states (194 atoms): 70 s on one H100.", "ωB97M-V single points on 3 structures in the DFT code, with a search for lower electronic states (194 atoms): 197 s on one H100.", "r²SCAN+rVV10 search for a saddle in the DFT code, with the learned potential PET-MAD choosing the steps, 3 runs (177 atoms): 153 to 564 s each on 16 vCPUs (AMD EPYC).", "HSE06-D3(BJ) single point, with a search for lower electronic states (160 atoms): 18 s on one H200.", "ωB97M-V single point, with a search for lower electronic states (160 atoms): 52 s on one H200.", "HSE06-D3(BJ) single point of a molecule in the DFT code, with a search for lower electronic states (2 atoms): 11 s on 8 vCPUs (AMD EPYC).", "ωB97M-V single point of a molecule in the DFT code, with a search for lower electronic states (2 atoms): 28 s on 8 vCPUs (AMD EPYC).", "rev-vdW-DF2 single points on 6 structures in the DFT code, with a search for lower electronic states (177 atoms): 449 s on 16 vCPUs (AMD EPYC).", "optB88-vdW single points on 6 structures in the DFT code, with a search for lower electronic states (177 atoms): 553 s on 16 vCPUs (AMD EPYC).", "HSE06-D3(BJ) single points on 6 structures in the DFT code, with a search for lower electronic states (177 atoms): 119 s on one H200.", "ωB97M-V single points on 6 structures in the DFT code, with a search for lower electronic states (177 atoms): 329 s on one H200.", "r²SCAN+rVV10 force constants by finite differences in the DFT code, 3 runs (160 to 177 atoms): 302 to 828 s each on 16 vCPUs (AMD EPYC).", "r²SCAN+rVV10 force constants by finite differences in the DFT code (17 atoms): 810 s on 8 vCPUs (AMD EPYC)."]}